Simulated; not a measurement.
{"formula": "Ca2(C2O4)Cl2·2H2O", "space_group": "C2/m", "property": "lattice thermal conductivity", "of": {"temperature_K": 600}, "method": {"name": "the phonons' Boltzmann equation with three-phonon, four-phonon and isotope scattering, and wave-like tunnelling between branches, on forces from r²SCAN", "program": "The DFT code, phono3py 4.13 and FourPhonon 1.3, with our own scripts for the force constants", "known_error": "In our tests near 300 K, some in PBEsol, crystals that were too anharmonic for this method or had imaginary modes came out at 0.3 to 4 times the measured value."}, "notes": ["An element's sites are numbered in the order in which the structure lists them.", "Wavevectors q are in the reciprocal axes of the conventional cell.", "The remaining notes are on the crystal's structure and ground state.", "The gap in r²SCAN is typically 20 to 30% too narrow, by our tests."], "caution": "Some of these results are doubtful; see the notes after them.", "values": {"conductivity_W_per_m_K": null}, "structure": {"cell": {"a": 9.779, "b": 7.346, "c": 6.931, "beta": 130.84}, "sites": [["Ca", "4i", 0.1364, 0, 0.8866], ["H", "8j", 0.0903, 0.2722, 0.5282], ["C", "4g", 0, 0.3942, 0], ["O", "4h", 0, 0.1895, 0.5], ["O", "8j", 0.1108, 0.3178, 0.9916], ["Cl", "4i", 0.2362, 0, 0.3784]], "relaxed_in": "r²SCAN", "starting_structure": "a measured one from the Crystallography Open Database"}, "ground_state": {"method": "r²SCAN", "program": "dft", "energy_above_hull_meV_per_atom": 2, "magnetic_order": "none"}, "notes_on_the_results": {"notes": ["The conductivity isn't settled, since the calculation gives its phonons a mean width of 18.4% of their frequencies, counting none as over 100%, which is too wide for the method, whose limit is 8%. That width may be the method's error, since the crystal has stiff bonds, with phonons up to 3503 cm⁻¹, and where such bonds swing, as in a molecular ion, this method can overstate four-phonon scattering. Without four-phonon scattering, whose calculated rates are unsure once they are so high, the mean width would be 2.8%. The fitted force constants give no imaginary phonon.", "The solution itself came to 2.12 W/(m K), as a mean over directions. That and the figures below may be far off, and count as no values. In our tests, crystals that were too anharmonic mostly came out at 0.4 to 0.9 times their measured conductivities, but CuI at 4 times. The force constants were fitted to the forces in 86 randomly displaced supercells, with Born charges found by perturbation theory with r²SCAN.", "By direction, the solution came to 3.11 W/(m K) along a, 1.93 along b and 1.82 along c, and its principal values are 1.28, 1.93 and 3.15. The lowest lies 8° from the normal to a and b.", "The heat capacity is 2.73 MJ/(m³ K). In displacements as large as classical thermal motion's, the cubic forces are 22% of the harmonic ones. The strongest bonds set that figure, which says little of a loosely held atom. Over all the modes, most of which carry little heat, the phonons' widths are on average 18.4% of their frequencies, and would be 2.8% without four-phonon scattering. Four-phonon collisions make 21% of the scattering of those that carry the heat.", "Half of the heat is carried by phonons below 65 cm⁻¹, and nine tenths below 151, in a spectrum that reaches 3503 and whose widest gap runs from 1688 to 3440. Half is carried by free paths of over 7.9 nm, in modes that hold 0.79% of the heat capacity. Half is carried by phonons that are faster than 3.2 km/s, and half by those that live longer than 2.0 ps. These medians follow whichever modes still carry the heat, so more scattering can raise them. Those figures are of the mean over directions. In the worst one, half of the heat is carried by modes that hold 0.44% of the heat capacity, and the carriers' velocities have a median component that way of 2.3 km/s, and their lifetimes a median of 2.5 ps. In the best, those are 0.37%, 2.8 km/s and 2.0 ps.", "By frequency, in steps of 20 cm⁻¹ from zero, the shares of the heat are 2, 17, 27, 17, 14, 9, 4, 3, 3 and 2%, with 4% above 200. By branch, counted from the lowest at each wavevector, the first 6 carry 30, 24, 28, 3, 3 and 1%, and the other 42 together 12%.", "These are the 8 modes with the largest shares of the heat on this mesh of 490 wavevectors, each with its number of equivalent wavevectors, its frequency, speed and lifetime, and their joint share: branch 3 at q = (1/5, 0, −1/7), ×2, 52 cm⁻¹, 7.4 km/s, 6.7 ps, 4.7%; branch 3 at q = (1/5, 0, 0), ×2, 60 cm⁻¹, 7.2 km/s, 4.1 ps, 3.1%; branch 3 at q = (0, 1/7, 1/7), ×4, 55 cm⁻¹, 4.8 km/s, 3.8 ps, 2.0%; branch 3 at q = (1/5, 1/7, 0), ×4, 71 cm⁻¹, 6.5 km/s, 2.0 ps, 1.9%; branch 1 at q = (1/5, 0, 0), ×2, 30 cm⁻¹, 3.6 km/s, 9.9 ps, 1.9%; branch 3 at q = (0, 0, 1/7), ×2, 44 cm⁻¹, 4.6 km/s, 5.8 ps, 1.8%; branch 1 at q = (0, 1/7, 0), ×2, 18 cm⁻¹, 2.8 km/s, 20 ps, 1.7%; branch 2 at q = (0, 1/7, 0), ×2, 25 cm⁻¹, 3.8 km/s, 10 ps, 1.6%. The modes nearest Γ also stand for the longer waves that the mesh misses, so their shares, and those of the lowest frequencies, depend on the mesh. The four-phonon rates are sampled at random, so the lifetime and share of a mode that is scattered mostly that way can be far off.", "It would be 24% higher without four-phonon scattering, the same with one isotope of each element, and the same by relaxation times, which treat every collision as resisting the flow. Tunnelling between modes gives 41% of it, or 0.86 W/(m K), which is left out of the shares of the heat above. Our own correction for the longest sound waves, which phono3py's mesh samples poorly, gives 9% of the conductivity. In grains of 100 nm, whose walls scatter every phonon, it is 1.96 W/(m K), or 92% as much. That includes 0.86 W/(m K) of tunnelling, which was calculated again with the walls' scattering added to the modes' widths. Of the heat in those grains, tunnelling aside, half is carried below 71 cm⁻¹ and nine tenths below 159, and the lowest three branches carry 79%. With tunnelling, the conductivity within such a grain is 2.88 W/(m K) along a, 1.82 along b and 1.67 along c. Tunnelling isn't calculated again for the mean values without four-phonon scattering and with one isotope of each element, but is held at 0.86 W/(m K).", "By the fitted force constants, the lowest optical mode at Γ is 112 cm⁻¹, with 68% of its kinetic energy on Cl and 29% on O (18% on O2 and 11% on O1); and the lowest mode of the waves that double the cell, at q = (0, 0, 1/2), is 68 cm⁻¹, moving the atoms mostly along a, with 40% of its kinetic energy on Ca, 33% on O (32% on O2), 15% on Cl and 12% on C. A mode can be low because its atoms are heavy, so these shares needn't show which atom is held most loosely.", "At 600 K its phonons are strongly damped. Heat then also shifts their frequencies, which is left out, and can change the value by a third or more. The widths and the four-phonon share may be too high, and the conductivity too low, since the crystal has stiff bonds, with phonons up to 3503 cm⁻¹, and where such bonds swing, as in a molecular ion, this method can overstate four-phonon scattering. Hydrogen's zero-point motion is large, and its effect on the force constants is left out. In our test, r²SCAN gave LiH 1.5 times its measured conductivity, and NaH 3 times a pressed pellet's.", "A separate calculation of its harmonic spectrum, by frozen waves, found no imaginary mode at its own wavevectors."]}, "run_times": {"this_property": ["Drawing of randomly displaced supercells: 2 s on 4 vCPUs (AMD EPYC).", "r²SCAN single point, 62 runs: from 5 s (80 atoms, 4 k-points) to 12 s (64 atoms, 2×2×2 k-mesh) on 16 vCPUs (AMD EPYC), summing to 8.3 min.", "r²SCAN single point, 28 runs: from 10 s (64 atoms, 2 k-points) to 18 s (64 atoms, 4 k-points) on 4 vCPUs (AMD EPYC), summing to 6.6 min.", "r²SCAN DFPT permittivity and Born charges with their ground state (16 atoms, 45 k-points, further k-points of its own for the field's response): 11 s on 16 vCPUs (AMD EPYC).", "phono3py and FourPhonon, phonon Boltzmann transport with three-phonon scattering and randomly sampled four-phonon processes, after a fit of force constants to given forces (16 atoms, 490 three-phonon q-points): 6.8 min on 16 vCPUs (AMD EPYC).", "Together these used 4.5 vCPU-hours."]}}